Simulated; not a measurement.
{"step": "Mo(NH3)(Cp)* → Mo(NH3)* + (Cp)*", "abbreviations": {"Cp": "cyclopentadienyl, C5H5"}, "face": "β-Mo₂N(001)", "about": "Part of a network of reactions for the thermal atomic layer deposition of Mo2N on itself. The slab was cut from the crystal at rev-vdW-DF2's lattice (a = 4.244, c = 7.987 Å), and is 10.3 Å thick, with its lowest 67% of atoms held and Mo and N outermost. In rev-vdW-DF2 it had the lowest surface energy of 12 endings with the film's own formula, of 8 low-index faces that aren't polar, each in its smallest cell. In rev-vdW-DF2's tests of this slab with Cl, CO and an adatom, a finer k-mesh than the energies' moved an energy of adsorption by up to 0.03 eV (1.3%), a wider cell (where the site was the same) by 0.01 eV (0.4%), and more held layers by 0.01 eV (0.6%), where the percentages are of those energies' mean size. In rev-vdW-DF2 3.5% of the bulk crystal's phonon modes are imaginary, down to 125i cm⁻¹, so it may distort, though this slab didn't. By that functional's static energies this ending would take up more N wherever the film is stable, so a lone fragment here binds to a face that would probably be partly covered. Vibrations are taken on a rigid slab, so by the reduced mass the stretch of a bond to one of its N, other than H's, can be a quarter or more too low. The film is taken to be this form of the crystal, though it may grow in another, or be amorphous.", "method": "Plane-wave PAW DFT in our DFT code. rev-vdW-DF2 made the structures and vibrations, from starts that learned potentials proposed, and r²SCAN+rVV10, optB88-vdW and RPBE are single points on those structures. optB88-vdW is close kin to rev-vdW-DF2, so their agreement shows little, and RPBE has no dispersion, so it binds large fragments too weakly. A star marks what is adsorbed. Each fragment is alone in its cell on a clean face, where a film that grows is crowded and rough. Energies are electronic, with no zero-point energy unless they say so. The slab is Mo72N36, with its lowest 72 atoms held, in a cell of 1.08 nm² by 27.5 Å, with a dipole correction. Its k-mesh is 2×2 shifted for structures and 3×3 shifted for energies, which are extrapolated from a Gaussian smearing of 0.2 eV. Each energy had a search for lower electronic states. rev-vdW-DF2's also tested for a magnet, and the other methods have spin only where it found one. Wavenumbers are with the slab held still, so by the reduced mass the stretch of a bond to one of its atoms is too low, by up to about half where that atom is much the lighter. Reactants and products are each at their lowest found, and apart, from runs that aren't among those timed here. Atoms count as bonded within 1.22 times the sum of their covalent radii plus 0.1 Å, and hollows of different stacking aren't told apart.", "search": "The learned potential PET-MAD began 64 scans, and refined the lowest, which it also tried at 24 other places. Another learned potential climbed from 32 copies of the lowest tops. DFT tried 2 of the lowest paths, and a lower one may exist. Moves between sites and conformers are taken to be faster than the step. One calculator jumped between all these structures, which is the likely cause of any warning on its trajectory's energy.", "known_errors": ["Against 15 barriers of small molecules on Ru, Rh, Ir and NiAl, derived from measurements (three are those of functionals that match molecular beams, one of them RPBE), the mean absolute error was 0.41 eV (46% of the mean size) in rev-vdW-DF2, 0.50 (55%) in r²SCAN+rVV10, 0.35 (39%) in optB88-vdW and 0.16 (18%) in RPBE. On average rev-vdW-DF2 put the 7 from the gas 0.56 eV (77%) too low, the 5 splittings on the surface 0.29 eV (31%) too low and the 3 recombinations 0.28 eV (22%) too high. In rev-vdW-DF2, 29 differences between them of over 0.2 eV (0.87 on average) were 58% off, and 86% had the right sign. So rev-vdW-DF2 missed our pass mark (0.2 eV and 25%, with differences under 50% off and 85% right in sign). RPBE met it. Trends between faces are barely tested. No measured case had a halogen, a precursor or a large ligand, or was on Mo or a silicide.", "In all 26 whole reactions that were checked against tabulated enthalpies (of metal halides, carbonyls and RuO₄), all four methods put the way from the gaseous precursor to the film too far uphill, by a mean 1.6 to 1.9 eV a molecule (47% to 57% of the mean size). Their spread doesn't show this error, and how it's shared among the steps is unknown.", "A random 162 steps were searched again on PET-MAD alone, about three times as hard and from another seed. In rev-vdW-DF2 its top was over 0.1 eV lower (about 14% of a typical barrier) in 24, and that much higher in 11. Only 10 of the lower ones were converged saddles that lead to the products, and those were at most 0.5 eV lower.", "As a test of the program alone, VASP made r²SCAN+rVV10 single points on the same structures for 1099 steps of smaller fragments without spin. Its barriers differed from our DFT code's by a mean 0.004 eV (0.6% of their mean size), and by at most 0.03."], "outcome": "The top is a saddle that was converged on DFT's forces, with a negative curvature along its mode. DFT relaxations from its two sides gave the structures before and after it. Those could stop at 0.05 eV/Å, so either may be a shelf and no true minimum. It's the highest point of a path of several stages, not all of which DFT followed. An earlier saddle, 0.52 eV lower in rev-vdW-DF2, changes how the reactants are bound, and this top is from a further search that began beyond it.", "top_above_the_reactants_eV": {"rev-vdW-DF2": 0.86, "r²SCAN+rVV10": 0.95, "optB88-vdW": 0.84, "RPBE": 1.2, "range": "0.36 eV, 37% of their mean size (0.11 eV without RPBE)"}, "reaction_energy_eV": {"rev-vdW-DF2": 0.0, "r²SCAN+rVV10": 0.07, "optB88-vdW": 0.04, "RPBE": 0.36, "range": "0.36 eV, 306% of their mean size (0.07 eV without RPBE)", "signs": "too near zero to tell"}, "rates": {"about": "By transition-state theory, at kT/h over the highest in free energy of the top and the two sides, with no tunnelling, diffusion or count of equivalent paths. Where two fragments meet, a constant is per site, and is to be multiplied by both coverages. The adsorbate's atoms vibrate harmonically on a rigid slab, with imaginary modes and those under 50 cm⁻¹ raised to that, which understates the entropy of what is loosely bound.", "°C": [200, 300, 400], "forward": {"rev-vdW-DF2_zero_point_change_to_the_top_eV": -0.1, "rev-vdW-DF2_prefactor_over_the_top_at_300_°C_per_s": "2.2e+12", "log10_rate_constant_per_s": {"rev-vdW-DF2": [4.2, 5.7, 6.7], "r²SCAN+rVV10": [3.2, 4.9, 6.0], "optB88-vdW": [4.4, 5.8, 6.8], "RPBE": [0.5, 2.6, 4.1], "range": [3.9, 3.2, 2.7], "range_without_RPBE": [1.2, 0.9, 0.8]}}, "backward": {"rev-vdW-DF2_zero_point_change_to_the_top_eV": -0.02, "rev-vdW-DF2_prefactor_over_the_top_at_300_°C_per_s": "3.7e+11", "log10_rate_constant_per_s": {"rev-vdW-DF2": [2.7, 4.3, 5.3], "r²SCAN+rVV10": [2.5, 4.1, 5.2], "optB88-vdW": [3.3, 4.8, 5.8], "RPBE": [2.9, 4.4, 5.4], "range": [0.8, 0.7, 0.6], "range_without_RPBE": [0.8, 0.7, 0.6]}}}, "in_rev-vdW-DF2": {"apart": {"Mo(NH3)(Cp)*": "Mo to 4 Mo; C to 1 Mo; H to 1 Mo", "Mo(NH3)*": "Mo to 5 Mo", "(Cp)*": "C to 1 Mo (×2); C to 2 Mo (×2); H to 1 Mo (×2)"}, "along_the_path": {"before": {"eV_against_the_top_on_the_structures_mesh": -0.63, "parting_Mo1–C4_Å": 2.22, "bonded": "Mo to 2 Mo and 1 N; C to 1 Mo (×2); C to 2 Mo (×2); H to 1 Mo (×2)"}, "top": {"eV_against_the_top_on_the_structures_mesh": 0.0, "parting_Mo1–C4_Å": 3.54, "bonded": "Mo to 4 Mo and 1 N; C to 1 Mo (×2); C to 2 Mo (×2); H to 1 Mo (×2)"}, "after": {"eV_against_the_top_on_the_structures_mesh": -0.76, "parting_Mo1–C4_Å": 4.5, "bonded": "Mo to 5 Mo; C to 1 Mo (×2); C to 2 Mo (×2); H to 1 Mo (×2)"}}, "at_the_top": {"bonds_to_the_slab_Å": {"Mo1–Mo(s)": [2.34, 2.48, 3.08, 3.24], "Mo1–N(s)": [2.59], "C2–Mo(s)": [2.4], "C6–Mo(s)": [2.39], "C8–Mo(s)": [2.32, 2.42], "H9–Mo(s)": [2.11], "C10–Mo(s)": [2.36, 2.4], "H11–Mo(s)": [2.12]}, "own_bonds_Å": {"C2–C4": 1.42, "C4–C6": 1.42, "C6–C8": 1.47, "C8–H9": 1.14, "C2–C10": 1.46, "C8–C10": 1.48, "Mo1–N12": 2.24}, "bader_charge_e": -0.55, "bader_charges_e": {"Mo1": 0.29, "C2": -0.18, "C4": -0.03, "C6": -0.17, "C8": -0.27, "C10": -0.26, "N12": -1.09}, "work_function_eV": {"clean": 4.15, "with_it": 3.01}, "d_band_centre_of_the_bonded_atoms_when_clean_eV": -0.3, "largest_move_of_a_slab_atom_Å": 0.16, "wavenumbers_cm-1": "10i 67 123 139 142 153 169 195 206 223 259 284 354 516 544 555 566 665 680 769 787 820 887 907 910 1002 1038 1043 1044 1147 1163 1233 1278 1361 1368 1550 1575 2511 2563 3045 3101 3113 3240 3342 3356", "structure_Å": "Mo1 0.00 0.00 1.47; C2 4.05 1.04 2.20; H3 3.86 2.04 2.58; C4 3.36 -0.13 2.58; H5 2.42 -0.14 3.15; C6 4.03 -1.30 2.13; H7 3.83 -2.30 2.50; C8 5.28 -0.86 1.50; H9 6.21 -1.43 1.83; C10 5.28 0.61 1.52; H11 6.23 1.19 1.76; N12 -1.65 0.23 2.97; H13 -2.07 1.17 2.93; H14 -2.39 -0.44 2.69; H15 -1.39 0.03 3.94; Mo(s) -2.25 -1.55 -0.27; Mo(s) 0.63 1.40 -0.29; N(s) 2.12 -0.13 -0.02; Mo(s) -2.21 1.29 -0.26; Mo(s) 0.57 -1.72 -0.22; Mo(s) 3.79 1.29 -0.18; Mo(s) 3.73 -1.57 -0.22; Mo(s) 6.60 -1.62 -0.24; Mo(s) 6.65 1.35 -0.30"}}, "run_times": ["a search for a fragment's poses with the learned potential PET-MAD (123 atoms): 834 s on 16 vCPUs (AMD EPYC).", "a search for a step's saddles with the learned potential PET-MAD, 2 runs (123 atoms): 1,624 to 5,716 s each on 16 vCPUs (AMD EPYC, Intel Xeon).", "rev-vdW-DF2 search for a saddle and its ends in our DFT code, with the learned potential PET-MAD choosing the steps, 2 runs (123 atoms): 2,758 to 3,349 s each on 16 vCPUs (AMD EPYC, Intel Xeon).", "rev-vdW-DF2 relaxation of a slab in our DFT code (108 atoms): 56 s on 16 vCPUs (AMD EPYC).", "rev-vdW-DF2 single point on a slab in our DFT code, with a search for lower electronic states, 3 runs (108 to 123 atoms): 31 to 1,487 s each on 16 vCPUs (AMD EPYC, Intel Xeon).", "r²SCAN+rVV10 single point on a slab in our DFT code, with a search for lower electronic states, 2 runs (108 to 123 atoms): 227 to 290 s each on 16 vCPUs (AMD EPYC).", "optB88-vdW single point on a slab in our DFT code, with a search for lower electronic states, 2 runs (108 to 123 atoms): 95 to 143 s each on 16 vCPUs (Intel Xeon).", "RPBE single point on a slab in our DFT code, with a search for lower electronic states, 2 runs (108 to 123 atoms): 70 to 122 s each on 16 vCPUs (AMD EPYC, Intel Xeon).", "searches for saddles and their ends with a learned potential, and not DFT (123 atoms): 30 s on one shared H100.", "rev-vdW-DF2 force constants of an adsorbate by finite differences in our DFT code, 3 runs (123 atoms): 753 to 2,031 s each on 16 vCPUs (AMD EPYC, Intel Xeon)."]}